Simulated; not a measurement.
{"formula": "Sr6Ga5N", "space_group": "R-3c", "property": "surface energy and work function", "of": {"face": "(0 0 0 1)", "terminations": ["3 Ga, with 3 Sr at 1.90 Å beneath it as cut", "3 Sr, with Ga at 0.30 Å beneath it as cut"]}, "method": {"name": "r²SCAN on a slab", "program": "dft", "known_error": "In our r²SCAN tests, work functions were 0.2 eV too low on average and up to 0.7 (37 faces of 16 crystals), and five elements' mean surface energies within 21% of measurement; compounds' are untested."}, "notes": ["The surface stress is rough: in our test on one face of a metal, it went from 0.8 to 1.9 N/m with the mesh and the thickness.", "The cut breaks 18.2 Sr–Ga (3.28 to 3.48 Å) and 6.1 Ga–Ga (2.70 Å) bonds per nm², for the two new faces together.", "The slab's two sides differ, so its energy and stress are their means, and any pair of numbers is in the order of the terminations.", "The slab is bare and stoichiometric. A learned potential (PET-OMat) chose its cut and starting positions, from which r²SCAN relaxed it, with its middle held. A reconstruction may have been missed, and no other thickness was tried."], "values": {"mean_surface_energy_J_per_m2": 1.03, "work_function_eV": [4.82, 2.92], "mean_tensile_surface_stress_averaged_over_directions_N_per_m": -0.3, "outer_atoms_move_out_from_slab_middle_A": [{"Ga": -0.17}, {"Sr": -0.01}]}, "structure": {"cell": {"a": 7.552, "c": 40.238}, "sites": [["Sr", "36f", 0.0127, 0.4454, 0.2027], ["Ga", "12c", 0, 0, 0.1953], ["Ga", "18e", 0.7931, 0, 0.25], ["N", "6b", 0, 0, 0]], "relaxed_in": "r²SCAN", "starting_structure": "a calculated one from the Materials Project", "slab": {"atoms": 24, "thickness_A": 13.4, "surface_cell": {"a": 7.55, "b": 7.55, "gamma": 120.0}}}, "ground_state": {"method": "r²SCAN", "program": "dft", "energy_above_hull_meV_per_atom": 0, "magnetic_order": "none"}, "notes_on_the_results": {"notes": ["Another cut of this face gives 0.87 J/m², as the mean of its two sides.", "Another cut of this face gives 0.94 J/m²."]}, "run_times": {"this_property": ["The learned potential PET-OMat, first guess at the structure, which DFT may not use (24 atoms): 6 s on 4 vCPUs (AMD EPYC).", "The learned potential PET-OMat, screening and relaxations of candidate slabs, 3 runs (at most 112 atoms): from 72 s (1 face) to 7.3 min (14 faces) on 16 vCPUs (AMD EPYC), summing to 10 min.", "r²SCAN relaxation in a fixed cell, 6 runs (cell with vacuum): from 21 s (24 atoms, 25 k-points, 6 steps) to 3.8 min (48 atoms, 15 k-points, 11 steps) on 16 vCPUs (AMD EPYC), summing to 12 min.", "r²SCAN single point, 10 runs: from 20 s (24 atoms, 64 k-points, cell with vacuum) to 2.9 min (48 atoms, 200 k-points) on 16 vCPUs (AMD EPYC), summing to 18 min.", "Together these used 11 vCPU-hours.", "These runs were for 6 cuts of its faces together."]}}